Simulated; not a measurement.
{"formula": "CaAu8Al2", "space_group": "C2/m", "property": "Mössbauer parameters", "of": {"nucleus": "197Au"}, "method": {"name": "r²SCAN", "program": "dft", "known_error": "Those of linear gold(I) were 11 to 38% too small, and those of square-planar gold(III) up to 1.9 mm/s off, most of all where the measured one is near zero."}, "notes": ["Spin–orbit coupling is left out, which can move the gradients at and beside Au. In our tests it moved some heavy elements' by next to nothing, and Bi's in Bi₂Se₃ by over half.", "Where the asymmetry is near 1, the signs and Vzz's axis say little.", "The line was fitted to shifts from −1.47 to +2.45 mm/s, so one outside that range may be further off."], "caution": "Some of these results are doubtful; see the notes after them.", "values": {"sites": {"Au1": {"isomer_shift_mm_per_s": null, "quadrupole_splitting_mm_per_s": 0.38, "Vzz_1e21_V_per_m2": 3.51, "asymmetry": 0.26, "Vzz_axis": "at 88° to its shortest bond (to Al)"}, "Au2": {"isomer_shift_mm_per_s": null, "quadrupole_splitting_mm_per_s": 1.51, "Vzz_1e21_V_per_m2": 14.3, "asymmetry": 0.02, "Vzz_axis": "at 55° to its shortest bond (to Al)"}, "Au3": {"isomer_shift_mm_per_s": null, "quadrupole_splitting_mm_per_s": 2.32, "Vzz_1e21_V_per_m2": 19.3, "asymmetry": 0.92, "Vzz_axis": "at 87° to its shortest bond (to Al)"}, "Au4": {"isomer_shift_mm_per_s": null, "quadrupole_splitting_mm_per_s": 2.31, "Vzz_1e21_V_per_m2": 21.2, "asymmetry": 0.39, "Vzz_axis": "at 67° to its shortest bond (to Al)"}}}, "structure": {"cell": {"a": 14.185, "b": 4.17, "c": 7.682, "beta": 116.83}, "sites": [["Ca", "2a", 0, 0, 0], ["Au", "4i", 0.1003, 0, 0.4742], ["Au", "4i", 0.1862, 0, 0.8945], ["Au", "4i", 0.3303, 0, 0.6922], ["Au", "4i", 0.4603, 0, 0.2699], ["Al", "4i", 0.2792, 0, 0.2912]], "relaxed_in": "r²SCAN", "starting_structure": "a calculated one from the Alexandria database"}, "ground_state": {"method": "r²SCAN", "program": "dft", "energy_above_hull_meV_per_atom": 39, "magnetic_order": "none"}, "notes_on_the_results": {"notes": ["The parameters are for atoms at rest. Velocities are for the γ ray of 77.3 keV. The splitting has the sign of eQVzz, for the ground level's tabulated quadrupole moment Q of +547 mb (Stone, IAEA, INDC(NDS)-0833, 2021). A site's number counts its element's sites in the structure's order.", "At Au1 the isomer shift comes out as +0.67 mm/s.", "At Au1, a coarser mesh of k-points changes the quadrupole splitting by 0.04 mm/s.", "At Au2 the isomer shift comes out as +2.17 mm/s.", "At Au3 the isomer shift comes out as +3.22 mm/s.", "At Au4 the isomer shift comes out as +2.02 mm/s.", "By Löwdin's projections in the DFT code, Au2's d orbitals hold 9.66 electrons, and dxy + dx²−y² − (dxz + dyz)/2 − dz² is −0.03, with z along the axis of Vzz; Au3's d orbitals hold 9.67 electrons, and dxy + dx²−y² − (dxz + dyz)/2 − dz² is −0.05, with z along the axis of Vzz; Au4's d orbitals hold 9.71 electrons, and dxy + dx²−y² − (dxz + dyz)/2 − dz² is −0.05, with z along the axis of Vzz. These counts move charge from anions to cations, so they compare only between sites with like neighbours, and to about 0.03 electron. A positive imbalance makes Vzz more positive, but uneven p orbitals, which aren't counted, often outweigh it.", "The isomer shift is against a source in Pt, from the density at the nucleus by a straight line that is fitted to the measured shifts of 12 sites. It misses those by nearly a fifth of their range, so the shift isn't given as a value."]}, "run_times": {"this_property": ["r²SCAN single point with electric field gradients (11 atoms, 960 k-points): 54 s on 16 vCPUs (Intel Xeon).", "r²SCAN single point with electric field gradients on a coarser k-mesh as a check (11 atoms, 480 k-points): 56 s on 4 vCPUs (Intel Xeon).", "r²SCAN single point (11 atoms, 480 k-points): 19 s on 16 vCPUs (AMD EPYC).", "Together these used 23 vCPU-minutes."]}}